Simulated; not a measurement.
{"formula": "BaSr2FeO5", "space_group": "Immm", "property": "surface energy and work function", "of": {"face": "(0 1 1)", "termination": "half a plane of Ba, with O at 0.81 Å beneath it as cut"}, "method": {"name": "r²SCAN on a slab", "program": "dft", "known_error": "In our r²SCAN tests on four faces of Fe and Ni, work functions were 0.25 to 1.0 eV too low, and Fe's mean surface energy matched measurement; other magnets' are untested."}, "notes": ["The slab was started in the crystal's magnetic order, and no other was tried at the face.", "The surface stress is rough: in our test on one face of a metal, it went from 0.8 to 1.9 N/m with the mesh and the thickness.", "The moments are sizes, for each element's outermost atoms, however deep those lie. Each is within a sphere whose radius is about 0.4 of its atom's shortest bond, so a change in that bond at the face changes the value by that alone.", "The cut leaves half of one plane on each side, and a face that ends in a whole plane can have very different values.", "The cut breaks 19.5 Ba–O (2.84 to 2.98 Å) and 7.8 Sr–O (2.52 Å) bonds per nm², for the two new faces together.", "The slab's atoms weren't shaken in DFT, so any distortion that orders the orbitals at the face may have been missed. In our tests with a U on six faces whose ions have a choice of orbitals, shaking lowered two surface energies, by 12 and 23%.", "The slab is bare and stoichiometric. A learned potential (PET-OMat) chose its cut and starting positions, from which r²SCAN relaxed it. A reconstruction may have been missed, and no other thickness was tried.", "The remaining notes are on the crystal's structure and ground state.", "r²SCAN can choose the wrong magnetic order, or give one to a crystal that really has none."], "caution": "Some of these results are doubtful; see the notes after them.", "structure": {"cell": {"a": 3.824, "b": 5.958, "c": 11.704}, "sites": [["Ba", "2a", 0, 0, 0], ["Sr", "4j", 0.5, 0, 0.2887], ["Fe", "2c", 0.5, 0.5, 0], ["O", "2d", 0.5, 0, 0.5], ["O", "8l", 0, 0.2312, 0.3762]], "relaxed_in": "r²SCAN", "starting_structure": "a calculated one from the Alexandria database", "slab": {"atoms": 72, "thickness_A": 10.4, "surface_cell": {"a": 7.65, "b": 13.4, "gamma": 90.0}}}, "values": {"surface_energy_J_per_m2": 0.78, "work_function_eV": null, "tensile_surface_stress_averaged_over_directions_N_per_m": -0.5, "outer_atoms_move_out_from_slab_middle_A": {"Ba": -0.3}, "moment_within_spheres_of_topmost_atoms_μB": {"Fe": 3.07}, "their_moment_within_spheres_in_the_crystal_μB": {"Fe": 3.18}}, "ground_state": {"method": "r²SCAN", "program": "dft", "energy_above_hull_meV_per_atom": 45, "magnetic_order": "antiferromagnetic", "kind_of_order_is_decided_in_this_method": false}, "notes_on_the_results": {"notes": ["Those differ slightly, which adds to the error of any difference between the runs, and can by itself fail a check.", "The crystal has next to no gap, but the slab has one of 0.95 eV, and its Fermi level is taken at the middle of that. So its levels are unreliable, and aren't given as values.", "In r²SCAN+U (U = 2.5 eV on Fe) the crystal is a metal. Here it's relaxed and cut without the U, which our slabs keep only for closed shells, or for magnets with a clear gap. The slab's d or f electrons may still have settled in other orbitals than the crystal's, which isn't checked directly.", "The remaining notes are on the crystal's structure and ground state.", "The magnetic order is undecided, since the lowest states are too close to rank with confidence.", "In its magnetic order, a distortion strains the crystal by up to 2.6% and shifts atoms by up to 0.06 Å, which is averaged out in the structure that is given.", "Without a U, the gap in r²SCAN of a compound with moments on an open d shell can be several times too narrow."]}, "run_times": {"this_property": ["The learned potential PET-OMat, first guess at the structure, which DFT may not use (36 atoms): 11 s on 4 vCPUs (AMD EPYC).", "The learned potential PET-OMat, screening and relaxations of candidate slabs, 4 runs: from 54 s (at most 96 atoms, 1 face) to 2.3 min (at most 165 atoms, 5 faces) on 16 vCPUs, summing to 6.8 min.", "r²SCAN relaxation in a fixed cell, 4 runs (spin-polarised, cell with vacuum): from 4.7 min (72 atoms, 20 k-points, 6 steps) to 13 min (72 atoms, 20 k-points, 10 steps) on 16 vCPUs (Intel Xeon), summing to 27 min.", "r²SCAN single point, 6 runs (spin-polarised): from 4.3 min (36 atoms, 540 k-points) to 9.9 min (72 atoms, 40 k-points, cell with vacuum) on 16 vCPUs (Intel Xeon), summing to 46 min.", "r²SCAN single point (72 atoms, 280 k-points, spin-polarised): 6.0 min on 32 vCPUs (Intel Xeon).", "r²SCAN single point (72 atoms, 45 k-points, spin-polarised, cell with vacuum): 17 min on 16 vCPUs (Intel Xeon).", "r²SCAN single point with band energies (72 atoms, 40 k-points, bands at 17 k-points, spin-polarised, cell with vacuum): 9.7 min on 16 vCPUs (Intel Xeon).", "Together these used 32 vCPU-hours.", "These runs were for 4 cuts of its faces together."]}}